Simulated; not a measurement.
{"formula": "Ra2EuRhO6", "space_group": "Fm-3m", "property": "relaxed structure and formation energy", "method": {"name": "r²SCAN", "program": "our DFT code", "known_error": "On oxides and halides in our tests, it missed measured formation enthalpies by 0.07 eV per atom and volumes by 1% on average."}, "notes": ["DFT took every step of the relaxation. No distortion of lower symmetry was looked for, except any that an order of spins or orbitals brings, so the crystal may be unstable against one.", "The values with spin–orbit coupling rest on a further run, with no atom moved and the spins started along c. All the others leave it out. In our tests on six compounds, our DFT code and VASP differed by 0.01 eV per atom on average in the coupling's effect on the formation energy.", "The hull is built from a list of measured and predicted phases of these elements, in the same method. Most of those were relaxed by a learned potential and then loosely by DFT, which in a few left the potential's cell as it was.", "In our tests the cohesive energies of 22 transition metals missed by 0.4 eV per atom on average, and a compound carries its elements' errors in proportion.", "The formation energy is relative to bcc Ra, distorted bcc Eu (antiferromagnetic in r²SCAN), fcc Rh and O₂ molecules.", "Our list of phases has no other structure of this formula, so none was compared.", "Nearly all the compounds of Ra from which the hull is built are copies of like elements' compounds, so a missing competing phase is likelier than usual.", "r²SCAN can make the volume of a compound of divalent Eu 5% too small. It also binds trivalent Eu too weakly, by about 0.6 eV for each Eu atom beyond its usual error, in our test against measurement.", "Radium has no stable isotope, so this crystal is radioactive.", "The magnetic orders were compared without spin–orbit coupling, which is strong on Rh, and can change which is lowest.", "r²SCAN can give a metal moments that are too large, or that the real one lacks, and can choose the wrong order."], "caution": "Some of these results are doubtful; see the notes after them.", "structure": {"cell": {"a": 8.494}, "sites": [["Ra", "8c", 0.25, 0.25, 0.25], ["Eu", "4a", 0, 0, 0], ["Rh", "4b", 0.5, 0.5, 0.5], ["O", "24e", 0.2686, 0, 0]], "relaxed_in": "r²SCAN", "before_relaxation": {"source": "a guess, made by putting other elements into another crystal's structure, with its cell estimated from like compounds, by learned potentials and a fit to DFT's volumes", "space_group": "Fm-3m", "cell": {"a": 8.524}, "sites": [["Ra", "8c", 0.25, 0.25, 0.25], ["Eu", "4a", 0, 0, 0], ["Rh", "4b", 0.5, 0.5, 0.5], ["O", "24e", 0.2674, 0, 0]]}}, "values": {"formation_energy_eV_per_atom": -2.314, "energy_above_hull_meV_per_atom": 0, "cohesive_energy_eV_per_atom": 5.07, "band_gap_eV": 0.0, "states_at_fermi_level_per_eV_per_atom": 0.29, "unenhanced_sommerfeld_coefficient_mJ_per_K2_per_mol_of_atoms": 0.68, "density_g_per_cm3": 8.7, "volume_Å3_per_atom": 15.32, "magnetic_order": "ferrimagnetic", "kind_of_order_is_decided_in_this_method": true, "net_moment_μB_per_formula_unit": 4.0, "formation_energy_with_spin_orbit_eV_per_atom": -2.325, "band_gap_with_spin_orbit_eV": 0.0, "states_at_fermi_level_with_spin_orbit_per_eV_per_atom": 0.31, "dimensions_of_bonding": 3, "is_polar": false, "nearest_neighbours_Å": {"Rh–O": 1.97, "Eu–O": 2.28, "Ra–O": 3.01}, "neighbours": {"Ra": "12 O at 3.01 Å [RaO₁₂ cuboctahedron]", "Eu": "6 O at 2.28 Å [EuO₆ octahedron]", "Rh": "6 O at 1.97 Å [RhO₆ octahedron]", "O": "1 Rh at 1.97 Å, 1 Eu at 2.28 Å and 4 Ra at 3.01 Å"}, "shortest_distances_of_other_pairs_Å": {"Ra–Eu": 3.68, "Ra–Rh": 3.68}, "lowest_mixture_of_other_formulas": [{"formula": "RaRhO3", "space_group": "P6_3/mmc", "share_of_atoms": 0.5, "formation_energy_eV_per_atom": -1.818, "structure_is_by_analogy": true}, {"formula": "Ra2EuO4", "space_group": "I4/mmm", "share_of_atoms": 0.233, "formation_energy_eV_per_atom": -2.661, "structure_is_by_analogy": true}, {"formula": "Eu2O3", "space_group": "Ia-3", "share_of_atoms": 0.167, "formation_energy_eV_per_atom": -3.137}, {"formula": "RaO2", "space_group": "I4/mmm", "share_of_atoms": 0.1, "formation_energy_eV_per_atom": -1.966, "structure_is_by_analogy": true}], "energy_above_that_mixture_meV_per_atom": -64}, "notes_on_the_results": {"notes": ["The states at the Fermi level are averaged over about 0.1 eV. Its bands overlap so little that this average may be what gives it most of them, so they and the Sommerfeld coefficient are only rough.", "Through its 12 O, Ra shares faces with 6 Ra, 4 Eu and 4 Rh, and corners with 12 Ra. Through its 6 O, Eu shares faces with 8 Ra, and corners with 6 Rh. Through its 6 O, Rh shares faces with 8 Ra, and corners with 6 Eu.", "The relaxed crystal is itself among the listed phases, one built by analogy with a form of Ba₂EuRhO₆.", "Its Eu has a moment of about 6 μB, which marks it as trivalent, or nearly so. The real trivalent ion has no moment in its ground state, since its orbital moment, which is left out here, cancels its spin. r²SCAN also puts its one empty majority-spin 4f level at or just above the Fermi level, which closes any real gap or makes it far too narrow.", "It has no gap, as the valence and conduction bands overlap, by at least 0.06 eV. r²SCAN puts europium's filled 4f states too high, which often closes a gap, and then makes its magnetic order unreliable. In that functional the crystal's electrons nearly fill whole bands, so the real one may well be a semiconductor.", "With spin–orbit coupling it has no gap, as the valence and conduction bands, of both spins together, overlap by at least 0.05 eV. Without it there is none, as they overlap by at least 0.06 eV. The two overlaps come from different k-points, so a change in them needn't all be the coupling's."]}, "run_times": {"relaxation_and_ground_state": ["Our DFT code, r²SCAN single point, 8 runs (spin-polarised): from 27 s (10 atoms, 4×4×4 k-mesh) to 3.0 min (20 atoms, 64 k-points, light settings) on 4 vCPUs, summing to 9.8 min.", "Our DFT code, r²SCAN single point (40 atoms, 32 k-points, spin-polarised, light settings): 44 s on 16 vCPUs (AMD EPYC).", "Our DFT code, r²SCAN relaxation (10 atoms, 6×6×6 k-mesh, spin-polarised, 5 steps): 14 s on 16 vCPUs (AMD EPYC).", "Our DFT code, r²SCAN single point with band energies, 2 runs (10 atoms, 8×8×8 k-mesh, spin-polarised): 18 s (bands at 68 k-points) and 33 s (bands at 178 k-points) on 16 vCPUs (Intel Xeon).", "Our DFT code, r²SCAN single point with band energies, 3 runs (10 atoms, 8×8×8 k-mesh, spin-polarised): from 31 s (bands at 16 k-points) to 46 s (bands at 4 k-points) on 4 vCPUs, summing to 2.0 min.", "Our DFT code, r²SCAN single point with density of states (10 atoms, 5×5×5 k-mesh, 10×10×10 k-mesh for the density of states, spin-polarised): 22 s on 4 vCPUs (AMD EPYC).", "Our DFT code, r²SCAN+SOC single point with density of states (10 atoms, 5×5×5 k-mesh, 10×10×10 k-mesh for the density of states): 90 s on 16 vCPUs (Intel Xeon).", "Our DFT code, r²SCAN+SOC single point with band energies (10 atoms, 5×5×5 k-mesh, bands at 15 k-points): 92 s on 16 vCPUs (Intel Xeon).", "Together these used 2.1 vCPU-hours."]}}